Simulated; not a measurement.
{"formula": "CuAg2Zn3", "space_group": "Cmmm", "property": "electric field gradients and quadrupole couplings", "method": {"name": "r²SCAN", "program": "dft", "known_error": "In our tests on 74 crystals, 83 quadrupole couplings of various elements lay typically 10% from the measured ones, and within 25% four times in five, though small ones can be far off."}, "notes": ["The gradients are for atoms at rest. Vzz is the tensor's principal value of largest size. A coupling is the size of eQVzz/h, for the isotope's tabulated quadrupole moment Q (Stone, IAEA, INDC(NDS)-0833, 2021). A site's number counts its element's sites in the structure's order."], "caution": "Some of these results are doubtful; see the notes after them.", "values": {"sites": {"Cu": {"Vzz_1e21_V_per_m2": 0.49, "asymmetry": 0.44, "Vzz_axis": "along c", "isotope": "63Cu", "quadrupole_coupling_size_MHz": 2.63, "highest_NQR_line_MHz": 1.36}, "Ag1": {"Vzz_1e21_V_per_m2": 3.17, "asymmetry": 0.21}, "Ag2": {"Vzz_1e21_V_per_m2": -1.57, "asymmetry": 0.16}, "Ag3": {"Vzz_1e21_V_per_m2": 0.88, "asymmetry": 0.64}, "Zn1": {"Vzz_1e21_V_per_m2": -0.75, "asymmetry": 0.32, "isotope": "67Zn", "quadrupole_coupling_size_MHz": 2.22, "highest_NQR_line_MHz": 0.653}, "Zn2": {"Vzz_1e21_V_per_m2": 0.95, "asymmetry": 0.21, "isotope": "67Zn", "quadrupole_coupling_size_MHz": 2.8, "highest_NQR_line_MHz": 0.833}}}, "structure": {"cell": {"a": 4.289, "b": 12.916, "c": 6.287}, "sites": [["Cu", "4i", 0, 0.3421, 0], ["Ag", "2a", 0, 0, 0], ["Ag", "2d", 0, 0, 0.5], ["Ag", "4j", 0, 0.3348, 0.5], ["Zn", "4l", 0, 0.5, 0.2417], ["Zn", "8n", 0, 0.1765, 0.2223]], "relaxed_in": "r²SCAN", "starting_structure": "a calculated one from the Alexandria database"}, "ground_state": {"method": "r²SCAN", "program": "dft", "energy_above_hull_meV_per_atom": 35, "magnetic_order": "none"}, "notes_on_the_results": {"notes": ["At Cu, a coarser mesh of k-points changes the gradient by 13%.", "By Löwdin's projections, Cu's d orbitals hold 9.83 electrons, and dxy + dx²−y² − (dxz + dyz)/2 − dz² is 0.00, with z along the axis of Vzz. These counts move charge from anions to cations, so they compare only between sites with like neighbours, and to about 0.03 electron. A positive imbalance makes Vzz more positive, but uneven p orbitals, which aren't counted, often outweigh it.", "At Ag1, Ag2, Ag3, Zn1 and Zn2, a coarser mesh of k-points may change the gradient by up to a quarter, or by 0.04 × 10²¹ V/m² where it is small."]}, "run_times": {"this_property": ["r²SCAN single point with electric field gradients (12 atoms, 1,050 k-points): 23 s on 16 vCPUs (AMD EPYC).", "r²SCAN single point with electric field gradients (12 atoms, 480 k-points): 37 s on 4 vCPUs (AMD EPYC).", "r²SCAN single point (12 atoms, 480 k-points): 60 s on 4 vCPUs (AMD EPYC).", "Together these used 13 vCPU-minutes."]}}